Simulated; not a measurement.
{"material": "amorphous Nb₀.₈Si₀.₂O₁.₇₅N₀.₄₄ on 4H-SiC", "family": "amorphous insulators on GaN and silicon carbide", "design": {"channel": "4H-SiC", "host": "Nb", "guest": "Si", "share": 0.2, "nitrogen": 0.2}, "what": "one cell of amorphous Nb₀.₈Si₀.₂O₁.₇₅N₀.₄₄", "formula": "Nb27N15O59Si7", "method": "Quenched from the melt with the learned potential PET-MAD, which also gave the vibrations, and relaxed with its cell in r²SCAN (our DFT code). The gap with vibrations is from one snapshot, so its difference from the gap at rest is noisy. A gap is at Γ. It passes over one filled level for every 20 anions, and up to as many empty ones that are spread over fewer than ten atoms. The optical permittivity is from r²SCAN in VASP.", "check_against_measurements": {"summary": "Barriers for holes were compared with 18 photoemission values from three groups, mostly of simple oxides on GaN. A change of insulator within one group's values was 0.63 eV off, against 1.03 eV for predicting no change, but among the metal oxides alone it was hardly better than predicting no change. Barriers for electrons failed the same check (1.6 eV off, no better than no change), and oxynitrides, the interface's own dipole and the other properties are unchecked.", "properties": {"barrier for holes": {"bar": "missed, with an error in a change of 0.63 eV, where 0.5 was allowed and predicting no change gives 1.03", "least_change_taken_as_resolved": "0.65 eV"}}, "failed": {"barrier for electrons": "an error in a change of 1.63 eV, against a bar of 0.50 and 1.60 for predicting no change"}}, "known_limit": "Against 12 measured cases on GaN and SiC, ten of this method's conduction edges were within about 0.8 eV, as often high as low. MgO's was about 3 eV too low, and that of an oxide of Al and Ti 1.5 eV too high. So a change in the barrier for electrons between insulators was no better than predicting none.", "caveats": ["By our own rule, a cell is partly crystallised if its cations' strongest Bragg peak is over half a perfect crystal's. Glassy ones have 0.15 to 0.4 of it, and some lie between.", "The hybrid's gaps of these glasses can miss those of real films by about 2 eV either way. Silica's is 9.9 eV against a measured 8.9 (Afanas'ev and Stesmans, 2000), and MgO's barriers on GaN are 2.3 eV for holes and 0.1 for electrons, against a measured 1.2 and 2.8 (Supardan and colleagues, 2019)."], "quench_ps": 14.1, "partly_crystallised": false, "gap_ev": {"r2scan": 2.673, "hse06": 3.493, "dielectric_dependent_pbe0": 4.531, "dielectric_dependent_pbe0_with_vibrations": 4.426}, "cations": {"Nb": {"anions_around": 5.333, "median_bond_angstrom": 1.95}, "Si": {"anions_around": 4.0, "median_bond_angstrom": 1.633}}, "largest_force_left_ev_angstrom": 0.063, "structure_from_learned_potential": {"lattice_angstrom": [[12.26, 0.0, 0.0], [0.0, 12.26, 0.0], [0.0, 0.0, 12.26]], "sites_fractional": [["Nb", 0.2214, 0.8988, 0.8578], ["O", 0.8652, 0.4715, 0.6943], ["O", 0.6301, 0.165, 0.7994], ["Nb", 0.6901, 0.1774, 0.6564], ["O", 0.1876, 0.9705, 0.5176], ["O", 0.7852, 0.6153, 0.5732], ["O", 0.6216, 0.7221, 0.4758], ["O", 0.074, 0.7006, 0.665], ["O", 0.1472, 0.9256, 0.7252], ["O", 0.413, 0.7351, 0.4459], ["N", 0.0311, 0.527, 0.5289], ["O", 0.7038, 0.3303, 0.6771], ["O", 0.6749, 0.476, 0.4378], ["N", 0.6655, 0.2158, 0.4816], ["Si", 0.5251, 0.8961, 0.9738], ["Nb", 0.4407, 0.48, 0.6607], ["O", 0.2646, 0.779, 0.5888], ["O", 0.8226, 0.7934, 0.449], ["Nb", 0.1625, 0.3528, 0.7646], ["Nb", 0.7939, 0.9092, 0.0258], ["O", 0.7481, 0.0236, 0.6805], ["Nb", 0.4843, 0.717, 0.798], ["Nb", 0.4918, 0.0914, 0.7794], ["O", 0.3736, 0.5488, 0.543], ["O", 0.7826, 0.1522, 0.2768], ["O", 0.7954, 0.8691, 0.8747], ["O", 0.0725, 0.6884, 0.1127], ["Nb", 0.5063, 0.2418, 0.4863], ["N", 0.4564, 0.7771, 0.2304], ["O", 0.2335, 0.9336, 0.2844], ["O", 0.3404, 0.8171, 0.8308], ["N", 0.1302, 0.3563, 0.3713], ["Nb", 0.3701, 0.8861, 0.1846], ["Nb", 0.9874, 0.5645, 0.6916], ["O", 0.083, 0.4912, 0.7839], ["Si", 0.1349, 0.7997, 0.0742], ["O", 0.2604, 0.7992, 0.1093], ["N", 0.8466, 0.1803, 0.5953], ["N", 0.9965, 0.2275, 0.4577], ["Si", 0.3874, 0.811, 0.5557], ["Nb", 0.8128, 0.2102, 0.42], ["N", 0.2076, 0.1922, 0.5368], ["Nb", 0.9243, 0.6705, 0.1525], ["Nb", 0.1944, 0.0822, 0.635], ["Nb", 0.5773, 0.7408, 0.3231], ["Si", 0.1356, 0.2257, 0.4196], ["O", 0.504, 0.3465, 0.3727], ["Nb", 0.7711, 0.7523, 0.7754], ["N", 0.4317, 0.5757, 0.782], ["O", 0.2448, 0.6039, 0.3845], ["Si", 0.9813, 0.217, 0.5975], ["Nb", 0.8672, 0.1314, 0.1427], ["Nb", 0.1113, 0.8273, 0.5915], ["O", 0.8248, 0.9527, 0.1834], ["Nb", 0.3155, 0.0214, 0.4013], ["O", 0.588, 0.4987, 0.6324], ["O", 0.6739, 0.8557, 0.3028], ["O", 0.5257, 0.9611, 0.8558], ["O", 0.8972, 0.6615, 0.7792], ["O", 0.4624, 0.325, 0.6027], ["N", 0.3316, 0.0728, 0.7342], ["O", 0.8566, 0.7625, 0.0521], ["O", 0.4296, 0.1809, 0.8881], ["O", 0.0339, 0.3158, 0.6649], ["N", 0.2323, 0.0298, 0.9442], ["O", 0.4572, 0.5643, 0.3416], ["N", 0.6415, 0.6867, 0.7993], ["O", 0.6429, 0.9163, 0.0342], ["O", 0.2187, 0.3092, 0.8999], ["O", 0.5371, 0.1203, 0.6238], ["Nb", 0.5878, 0.4717, 0.3226], ["N", 0.0122, 0.1227, 0.1822], ["O", 0.4187, 0.9969, 0.2912], ["O", 0.3974, 0.1503, 0.43], ["O", 0.6431, 0.6204, 0.2626], ["O", 0.9678, 0.8907, 0.6048], ["O", 0.5073, 0.7691, 0.9497], ["O", 0.8502, 0.0473, 0.003], ["O", 0.1776, 0.1211, 0.3422], ["O", 0.2855, 0.3991, 0.7002], ["O", 0.4357, 0.9468, 0.056], ["O", 0.7459, 0.8144, 0.6355], ["O", 0.9876, 0.9432, 0.34], ["O", 0.4709, 0.7869, 0.6543], ["O", 0.126, 0.8099, 0.9423], ["O", 0.1558, 0.1852, 0.7615], ["Nb", 0.8696, 0.0114, 0.5913], ["Nb", 0.8118, 0.3865, 0.1761], ["O", 0.0745, 0.9038, 0.1298], ["N", 0.8192, 0.0248, 0.4434], ["O", 0.0761, 0.7628, 0.4492], ["N", 0.8416, 0.2732, 0.0824], ["Nb", 0.2748, 0.1531, 0.8683], ["O", 0.8639, 0.5295, 0.1321], ["Nb", 0.9907, 0.4005, 0.4081], ["Nb", 0.0855, 0.0045, 0.249], ["Si", 0.3684, 0.6103, 0.4264], ["Nb", 0.0929, 0.6156, 0.4183], ["N", 0.874, 0.3425, 0.3085], ["O", 0.3948, 0.9334, 0.5045], ["O", 0.6559, 0.4025, 0.2036], ["O", 0.0071, 0.5539, 0.3107], ["Nb", 0.8267, 0.901, 0.3383], ["O", 0.0213, 0.0924, 0.6323], ["O", 0.893, 0.7551, 0.2659], ["Si", 0.7398, 0.7312, 0.5311], ["Nb", 0.7462, 0.4559, 0.5942], ["O", 0.8402, 0.3706, 0.5053]]}, "structure_after_r2scan": {"lattice_angstrom": [[12.277, -0.214, -0.022], [-0.214, 11.917, -0.014], [-0.022, -0.014, 12.421]], "sites_fractional": [["Nb", 0.2168, 0.8893, 0.8566], ["O", 0.8649, 0.4728, 0.6804], ["O", 0.6256, 0.1803, 0.8034], ["Nb", 0.6918, 0.1729, 0.6646], ["O", 0.1851, 0.9736, 0.5183], ["O", 0.7788, 0.64, 0.5942], ["O", 0.6206, 0.7344, 0.4782], ["O", 0.0831, 0.6952, 0.6614], ["O", 0.1508, 0.9242, 0.7233], ["O", 0.4161, 0.7332, 0.4505], ["N", 0.0281, 0.5256, 0.5197], ["O", 0.6962, 0.3352, 0.6636], ["O", 0.7019, 0.5028, 0.4298], ["N", 0.6638, 0.2011, 0.4805], ["Si", 0.5333, 0.893, 0.9708], ["Nb", 0.4417, 0.4765, 0.6534], ["O", 0.2647, 0.7802, 0.5846], ["O", 0.8237, 0.7946, 0.4347], ["Nb", 0.1598, 0.3541, 0.7726], ["Nb", 0.8108, 0.8941, 0.0065], ["O", 0.7505, 0.0323, 0.7094], ["Nb", 0.4851, 0.724, 0.7921], ["Nb", 0.4902, 0.0967, 0.786], ["O", 0.366, 0.5364, 0.5365], ["O", 0.8036, 0.0935, 0.2916], ["O", 0.8231, 0.8595, 0.8567], ["O", 0.0732, 0.6856, 0.1245], ["Nb", 0.5093, 0.2396, 0.5047], ["N", 0.448, 0.7886, 0.2411], ["O", 0.2326, 0.9362, 0.2831], ["O", 0.3364, 0.8117, 0.8286], ["N", 0.1197, 0.3605, 0.366], ["Nb", 0.3709, 0.8969, 0.1815], ["Nb", 0.9949, 0.5643, 0.6944], ["O", 0.0838, 0.4935, 0.7936], ["Si", 0.1335, 0.7988, 0.0761], ["O", 0.2612, 0.807, 0.1048], ["N", 0.8437, 0.1789, 0.6001], ["N", 0.9953, 0.2271, 0.4643], ["Si", 0.3875, 0.8157, 0.5536], ["Nb", 0.81, 0.19, 0.4306], ["N", 0.2036, 0.2024, 0.5403], ["Nb", 0.9229, 0.6606, 0.1574], ["Nb", 0.1953, 0.0895, 0.638], ["Nb", 0.57, 0.7497, 0.3292], ["Si", 0.1325, 0.2318, 0.4236], ["O", 0.5182, 0.3635, 0.4108], ["Nb", 0.7811, 0.7478, 0.7521], ["N", 0.4365, 0.577, 0.7716], ["O", 0.2446, 0.6048, 0.3784], ["Si", 0.9789, 0.2165, 0.6017], ["Nb", 0.8685, 0.1135, 0.1418], ["Nb", 0.1131, 0.8309, 0.5844], ["O", 0.8231, 0.9399, 0.1653], ["Nb", 0.3134, 0.0275, 0.3959], ["O", 0.5855, 0.5028, 0.6139], ["O", 0.6659, 0.8726, 0.3069], ["O", 0.5231, 0.9605, 0.855], ["O", 0.9045, 0.6533, 0.7798], ["O", 0.4611, 0.313, 0.6285], ["N", 0.3336, 0.0849, 0.7323], ["O", 0.8673, 0.7478, 0.0441], ["O", 0.4282, 0.1802, 0.8973], ["O", 0.032, 0.3175, 0.6721], ["N", 0.2341, 0.0228, 0.943], ["O", 0.4592, 0.5662, 0.3433], ["N", 0.6452, 0.702, 0.787], ["O", 0.6595, 0.9063, 0.0114], ["O", 0.2182, 0.308, 0.9057], ["O", 0.541, 0.1124, 0.6296], ["Nb", 0.5954, 0.482, 0.3311], ["N", 0.0168, 0.1297, 0.1747], ["O", 0.413, 0.0206, 0.2826], ["O", 0.3947, 0.1617, 0.4373], ["O", 0.6388, 0.6332, 0.2634], ["O", 0.9696, 0.8807, 0.6114], ["O", 0.5045, 0.7633, 0.9447], ["O", 0.8755, 0.0366, 0.998], ["O", 0.1763, 0.1273, 0.3455], ["O", 0.2803, 0.4002, 0.7047], ["O", 0.455, 0.9476, 0.0591], ["O", 0.7557, 0.8438, 0.6238], ["O", 0.9829, 0.9529, 0.3333], ["O", 0.4696, 0.8022, 0.6532], ["O", 0.121, 0.7998, 0.9451], ["O", 0.1526, 0.1803, 0.7672], ["Nb", 0.8659, 0.9995, 0.6088], ["Nb", 0.7966, 0.3703, 0.1801], ["O", 0.0749, 0.9063, 0.128], ["N", 0.8196, 0.0128, 0.4665], ["O", 0.0756, 0.7636, 0.4456], ["N", 0.8059, 0.2481, 0.0895], ["Nb", 0.2737, 0.1546, 0.8722], ["O", 0.8562, 0.5144, 0.1336], ["Nb", 0.9788, 0.3952, 0.4049], ["Nb", 0.0864, 0.0125, 0.2449], ["Si", 0.3662, 0.6059, 0.4253], ["Nb", 0.0912, 0.6132, 0.4091], ["N", 0.861, 0.3191, 0.3064], ["O", 0.3935, 0.9377, 0.4932], ["O", 0.6442, 0.3971, 0.2159], ["O", 0.9961, 0.5534, 0.3044], ["Nb", 0.8216, 0.913, 0.327], ["O", 0.0187, 0.0897, 0.634], ["O", 0.8796, 0.7577, 0.2554], ["Si", 0.742, 0.7494, 0.5257], ["Nb", 0.7466, 0.4612, 0.5852], ["O", 0.8393, 0.3662, 0.5017]]}, "run_times": ["r²SCAN and HSE06 on the channel's crystal in our DFT code (8 atoms): 8 s on 16 vCPUs (Intel Xeon).", "melt, quench and vibrations of the glass with PET-MAD, 6 runs (108 atoms): 2,073 to 2,268 s each on 4 vCPUs (AMD EPYC).", "r²SCAN relaxation of the glass in our DFT code, 6 runs (108 atoms): 486 to 886 s each on 16 vCPUs (AMD EPYC, Intel Xeon).", "levels of the glass in our DFT code, once with HSE06 and twice with dielectric-dependent PBE0, 6 runs (108 atoms): 306 to 888 s each on 16 vCPUs (AMD EPYC, Intel Xeon).", "melt and quench of the insulator on the channel with PET-MAD, 10 runs (274 atoms): 1,132 to 3,051 s each on 16 vCPUs (AMD EPYC).", "r²SCAN relaxation of the stack in our DFT code, 10 runs (370 atoms): 213 to 653 s each on 16 vCPUs (AMD EPYC, Intel Xeon)."]}